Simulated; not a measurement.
{"formula": "LiNiAcF6", "space_group": "P312", "property": "relaxed structure and formation energy", "method": {"name": "r²SCAN+U (U = 2.4 eV on Ni)", "program": "dft", "known_error": "On oxides and halides with a U in our tests, it missed measured formation enthalpies by 0.03 eV per atom and volumes by 1% on average."}, "notes": ["A learned potential took the relaxation's first steps, and DFT finished it. No distortion of lower symmetry was looked for, except any that an order of spins or orbitals brings, so the crystal may be unstable against one.", "The values with spin–orbit coupling rest on a further run, with no atom moved and the spins started along c. All the others leave it out.", "The hull is built from a list of measured and predicted phases of these elements, in the same method. Most of those were relaxed by a learned potential and then loosely by DFT, which in a few left the potential's cell as it was.", "The energies of the metals with a U, and of O₂, F₂ and Cl₂, each have a shift that is fitted to measured formation enthalpies.", "In our tests on fluorides of Cr and Co, the method favoured the metal's higher valence by about 0.2 eV per metal atom, which bears on the energy above the hull.", "Through its 6 F, Li shares edges with 3 Ni, and corners with 6 Ac. Through its 6 F, Ni shares edges with 3 Li, and corners with 6 Ac. Through its 6 F, Ac shares corners with 6 Li and 6 Ni.", "The formation energy is relative to bcc Li, Ni's fitted energy, fcc Ac and F₂'s fitted energy.", "Our list of phases has no other structure of this formula, so none was compared.", "Actinium has no stable isotope, so this crystal is radioactive.", "In our tests on five chlorides and bromides, the gap in r²SCAN with a U was up to 1.5 eV too narrow. We have tested no fluoride, whose gap may be several eV too narrow.", "r²SCAN+U can choose the wrong magnetic order, or give one to a crystal that really has none."], "caution": "Some of these results are doubtful; see the notes after them.", "values": {"formation_energy_eV_per_atom": -3.443, "energy_above_hull_meV_per_atom": 75, "band_gap_eV": 5.47, "gap_is_direct": false, "least_direct_gap_eV": 5.48, "density_g_per_cm3": 5.43, "volume_Å3_per_atom": 13.83, "magnetic_order": "ferromagnetic", "kind_of_order_is_decided_in_this_method": false, "net_moment_μB_per_formula_unit": 2.0, "formation_energy_with_spin_orbit_eV_per_atom": -3.441, "band_gap_with_spin_orbit_eV": 5.44, "dimensions_of_bonding": 3, "is_polar": false, "nearest_neighbours_Å": {"Ni–F": 2.0, "Li–F": 2.02, "Ac–F": 2.44}, "neighbours": {"Li": "6 F at 2.02 Å [LiF₆ octahedron, angles 83 to 96°]", "Ni": "6 F at 2.00 Å [NiF₆ octahedron, angles 83 to 96°]", "Ac": "6 F at 2.44 Å [AcF₆ octahedron, angles 86 to 94°]", "F": "1 Ni at 2.00 Å, 1 Li at 2.02 Å and 1 Ac at 2.44 Å"}, "shortest_distances_of_other_pairs_Å": {"Li–Ni": 3.01}, "lowest_mixture_of_other_formulas": [{"formula": "AcF3", "space_group": "P6_3cm", "share_of_atoms": 0.444, "formation_energy_eV_per_atom": -4.593, "structure_is_by_analogy": true}, {"formula": "NiF2", "space_group": "P4_2/mnm", "share_of_atoms": 0.333, "formation_energy_eV_per_atom": -2.309, "structure_is_from": "the Materials Project"}, {"formula": "LiF", "space_group": "Fm-3m", "share_of_atoms": 0.222, "formation_energy_eV_per_atom": -3.182, "structure_is_from": "the Materials Project"}], "energy_above_that_mixture_meV_per_atom": 75}, "structure": {"cell": {"a": 5.217, "c": 5.28}, "sites": [["Li", "1a", 0, 0, 0], ["Ni", "1c", "1/3", "2/3", 0], ["Ac", "1f", "2/3", "1/3", 0.5], ["F", "6l", 0.0374, 0.3362, 0.2168]], "relaxed_in": "r²SCAN+U (U = 2.4 eV on Ni)", "before_relaxation": {"source": "a calculated one from the Alexandria database", "space_group": "P312", "cell": {"a": 5.293, "c": 5.29}, "sites": [["Li", "1a", 0, 0, 0], ["Ni", "1c", "1/3", "2/3", 0], ["Ac", "1f", "2/3", "1/3", 0.5], ["F", "6l", 0.0344, 0.3384, 0.2179]]}}, "notes_on_the_results": {"notes": ["The lowest orders that were compared lie within 1 meV per magnetic atom of each other, so in this method the crystal would order only below about 10 K, if at all, unless other pairs of spins couple more strongly.", "The magnetic order is undecided, since the lowest states are too close to rank with confidence.", "The gap depends on the order: in r²SCAN+U and on the same k-points, another state, with opposed spins and no net moment, has a gap that is 0.05 eV wider.", "Occupations of the d shells' natural orbitals, out of 1 for each spin, with U = 2.4 eV on Ni: Ni, majority 1.00 × 5 and minority 1.00 × 3, 0.10 × 2.", "The band gap is indirect, from a point near k = (0.66, −0.33, 0.38) to L. Both edges of the gap belong to the minority spin. The least direct gap within one spin lies at L. Here k is in the reciprocal axes of the conventional cell."]}, "run_times": {"relaxation_and_ground_state": ["The learned potential PET-OMat, first guess at the structure, which DFT may not use (9 atoms): 13 s on 4 vCPUs (AMD EPYC).", "r²SCAN+U single point, 8 runs: from 8 s (9 atoms, 4×4×4 k-mesh, light settings) to 62 s (9 atoms, 384 k-points, spin-polarised) on 4 vCPUs (Intel Xeon), summing to 3.3 min.", "r²SCAN+U single point, 2 runs (36 atoms, spin-polarised): 14 s (16 k-points, light settings) and 83 s (96 k-points) on 16 vCPUs.", "r²SCAN+U relaxation (9 atoms, 81 k-points, spin-polarised, 7 steps): 79 s on 4 vCPUs (Intel Xeon).", "r²SCAN+U single point with band energies (9 atoms, 384 k-points, bands at 67 k-points, spin-polarised): 36 s on 16 vCPUs (Intel Xeon).", "r²SCAN+U single point with band energies, 2 runs (9 atoms, spin-polarised): 18 s (4×4×4 k-mesh, bands at 16 k-points) and 57 s (384 k-points, bands at 20 k-points) on 4 vCPUs (Intel Xeon).", "r²SCAN+U+SOC single point with band energies (9 atoms, 4×4×4 k-mesh, bands at 16 k-points): 85 s on 4 vCPUs (Intel Xeon).", "Together these used 66 vCPU-minutes."]}}